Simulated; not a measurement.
{"formula": "LiGaO2", "space_group": "Pna2_1", "property": "an insulator's gap by self-consistent GW, with excitons in the screening", "method": {"name": "QSGW with the vertex, starting from the crystal as relaxed in r²SCAN", "program": "VASP 6.6.1; our DFT code", "as_run": ["QSGW with the vertex, by VASP on top of our DFT code's G₀W₀, on the structure that r²SCAN relaxed in our DFT code, without spin–orbit coupling or phonons. Starting from HSE06, the levels and orbitals are iterated in both G and the screening, first plainly and then with the attraction between electrons and holes in the screening."], "by_quantity": ["band gap, least direct gap: QSGW with the vertex"], "in_general": "Quasiparticle self-consistent GW, with a vertex that adds the attraction between electrons and holes to its screening, and so removes most of plain QSGW's excess. A like method missed measured gaps by 0.3 eV on average over 101 crystals (Großmann and colleagues, 2025). Spin–orbit coupling and phonons, which both narrow gaps, are left out. Our DFT code calculates the first step and VASP the further cycles. Our own scripts extrapolate the first step in plane waves and k-points, add the cycles' change, corrected for their coarse mesh, and interpolate onto denser bands.", "caveats": ["The vertex's step is from 12 k-points, with 52 filled bands and 16 empty ones. The numerical error is about ±0.38 eV, its largest part from the vertex's bands and cycles."]}, "notes": ["QSGW with the vertex, by VASP on top of our DFT code's G₀W₀, on the structure that r²SCAN relaxed in our DFT code, without spin–orbit coupling or phonons. Starting from HSE06, the levels and orbitals are iterated in both G and the screening, first plainly and then with the attraction between electrons and holes in the screening.", "The attraction between electrons and holes makes the electrons screen more strongly, and that is what narrows the gap."], "structure": {"cell": {"a": 5.394, "b": 6.35, "c": 5.007}, "sites": [["Li", "4a", 0.0821, 0.1243, 0], ["Ga", "4a", 0.0828, 0.6261, -0.0042], ["O", "4a", 0.07, 0.6133, 0.6258], ["O", "4a", 0.0911, 0.1374, 0.6053]], "relaxed_in": "r²SCAN", "starting_structure": "a measured one from the Crystallography Open Database"}, "values": {"band_gap_by_QSGW_with_the_vertex_in_eV": 7.34, "least_direct_gap_by_QSGW_with_the_vertex_in_eV": 7.34}, "notes_on_the_results": {"notes": ["Band gap by QSGW with the vertex: 7.34 eV, direct, at Γ.", "Between the two edge states HSE06 gives a gap of 5.09 eV, one step of GW from it gives 6.69, QSGW gives 7.78 and QSGW with the vertex gives 7.34."], "on_the_method": {"uncertainty_of_the_calculation": {"band gap": "0.38 eV"}}}, "run_times": {"this_calculation": ["Our DFT code, G₀W₀@HSE06 quasiparticle energies with their ground state (16 atoms, 16 k-points, 445 bands, 100 eV screening cutoff): 14 min on 4 vCPUs (AMD EPYC).", "Our DFT code, G₀W₀@HSE06 quasiparticle energies with their ground state (16 atoms, 32 k-points, 445 bands, 100 eV screening cutoff): 5.0 min on 16 vCPUs (AMD EPYC).", "Our DFT code, G₀W₀@r²SCAN quasiparticle energies with their ground state, 3 runs (16 atoms, 4 k-points): from 28 s (445 bands, 100 eV screening cutoff) to 6.8 min (897 bands, 165 eV screening cutoff) on 4 vCPUs (AMD EPYC), summing to 9.7 min.", "Our DFT code, G₀W₀@r²SCAN quasiparticle energies with their ground state (16 atoms, 4 k-points, 1,705 bands, 260 eV screening cutoff): 3.9 min on 16 vCPUs (AMD EPYC).", "Our DFT code, r²SCAN single point with band energies, 2 runs (16 atoms, 54 k-points): 6 s (bands at 7 k-points) and 13 s (bands at 4 k-points) on 4 vCPUs."]}}